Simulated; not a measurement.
{"formula": "MoAl5", "space_group": "P6_322", "property": "core-level shift in X-ray photoemission", "of": {"line": "Al 2p", "reference": "aluminium, in space group 225"}, "method": {"name": "r²SCAN without spin–orbit coupling, with a core electron lifted to the Fermi level on one atom in a supercell of 36 atoms, and the valence electrons relaxed (ΔSCF). Our own script subtracts the reference crystal's result", "program": "VASP 6.6.1", "known_error": "In our tests on 43 lines of metals it missed the measured shifts by 0.3 eV on average, and Pd's and Pt's in intermetallics were about 0.6 too high."}, "notes": ["The sites of Al are numbered as the structure lists them, and a value without a site is the mean over its atoms.", "A positive shift is a higher binding energy than the reference's. The initial-state part is from the level's depth in the ground state, and the screening part is positive where the hole is screened less well than in the reference. Satellites, vibrations and surfaces are left out.", "The level's depth is from the crystal's own cell, and the screening part from two runs of the supercell with the same settings, with the hole and without. There the hole's atom is a species of its own, and the others may have softer PAW files.", "The reference was calculated at its measured structure."], "values": {"binding_energy_from_the_fermi_level_eV": 72.51, "binding_energy_shift_eV": -0.19, "initial_state_part_eV": -0.43, "screening_part_eV": 0.25, "binding_energy_from_the_fermi_level_by_site_eV": {"Al1": 72.68, "Al2": 72.33, "Al3": 72.52}, "binding_energy_shift_by_site_eV": {"Al1": -0.02, "Al2": -0.37, "Al3": -0.18}, "initial_state_part_by_site_eV": {"Al1": -0.33, "Al2": -0.6, "Al3": -0.41}, "screening_part_by_site_eV": {"Al1": 0.31, "Al2": 0.23, "Al3": 0.23}, "counted_from": "the Fermi level", "reference_counted_from": "the Fermi level"}, "structure": {"cell": {"a": 4.872, "c": 8.835}, "sites": [["Mo", "2c", "1/3", "2/3", 0.25], ["Al", "2b", 0, 0, 0.25], ["Al", "2d", "1/3", "2/3", 0.75], ["Al", "6g", 0.6626, 0, 0]], "relaxed_in": "r²SCAN", "starting_structure": "a measured one from the Crystallography Open Database"}, "ground_state": {"method": "r²SCAN", "program": "our DFT code", "energy_above_hull_meV_per_atom": 0, "magnetic_order": "none"}, "run_times": {"this_property": ["VASP, r²SCAN ground state with its core levels, 2 runs: 12 s (1 atom, 23×23×23 k-mesh) and 96 s (12 atoms, 600 k-points) on 16 vCPUs.", "VASP, r²SCAN ΔSCF core-level binding energy from a ground state and a core-hole run, 4 runs (4×4×4 k-mesh): from 77 s (27 atoms) to 10 min (36 atoms) on 16 vCPUs, summing to 23 min.", "Together these used 6.6 vCPU-hours.", "Its runs, timed or not, include those on its reference."]}}